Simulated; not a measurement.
{"formula": "SrMn2AsP", "space_group": "I4mm", "property": "relaxed structure and formation energy", "method": {"name": "r²SCAN", "program": "dft", "known_error": "On compounds other than oxides and halides in our tests, it missed measured formation enthalpies by 0.06 eV per atom and volumes by 1.6% on average. Its competing phases and elements may have used one too. Put on one zero, their energies agreed within 0.13 meV per atom in nine of ten, but about one magnetic run in fifty ended in another state."}, "notes": ["A learned potential took the relaxation's first steps, and DFT finished it. No distortion of lower symmetry was looked for, except any that an order of spins or orbitals brings, so the crystal may be unstable against one.", "The hull is built from a list of measured and predicted phases of these elements, in the same method. Most of those were relaxed by a learned potential and then loosely by DFT, which in a few left the potential's cell as it was.", "In our tests the cohesive energies of 22 transition metals missed by 0.4 eV per atom on average, and a compound carries its elements' errors in proportion.", "Our list of phases has no other structure of this formula, so none was compared.", "r²SCAN can choose the wrong magnetic order, or give one to a crystal that really has none."], "caution": "Some of these results are doubtful; see the notes after them.", "values": {"formation_energy_eV_per_atom": -0.957, "energy_above_hull_meV_per_atom": 6, "cohesive_energy_eV_per_atom": 3.86, "band_gap_eV": 0.49, "gap_is_direct": false, "least_direct_gap_eV": 0.79, "density_g_per_cm3": 4.85, "volume_Å3_per_atom": 20.78, "magnetic_order": "antiferromagnetic", "kind_of_order_is_decided_in_this_method": true, "net_moment_μB_per_formula_unit": 0.0, "dimensions_of_bonding": 3, "is_polar": true, "nearest_neighbours_Å": {"Mn–P": 2.43, "Mn–As": 2.53, "Sr–P": 3.34}, "neighbours": {"Sr": "4 P at 3.34 Å and 4 As at 3.35 Å [SrP₄As₄ cube]", "Mn": "2 P at 2.43 Å, 2 As at 2.53 Å and 4 Mn at 2.85 Å [MnP₂As₂ tetrahedron]", "As": "4 Mn at 2.53 Å and 4 Sr at 3.35 Å", "P": "4 Mn at 2.43 Å and 4 Sr at 3.34 Å"}, "shortest_distances_of_other_pairs_Å": {"Sr–Mn": 3.71}, "lowest_mixture_of_other_formulas": [{"formula": "SrMn2As2", "space_group": "P-3m1", "share_of_atoms": 0.5, "formation_energy_eV_per_atom": -0.929, "structure_is_from": "the Materials Project"}, {"formula": "SrMn2P2", "space_group": "I4/mmm", "share_of_atoms": 0.5, "formation_energy_eV_per_atom": -0.997, "structure_is_by_analogy": true}], "energy_above_that_mixture_meV_per_atom": 6}, "structure": {"cell": {"a": 4.025, "c": 12.824}, "sites": [["Sr", "2a", 0, 0, 0], ["Mn", "4b", 0, 0.5, 0.2427], ["As", "2a", 0, 0, 0.3618], ["P", "2a", 0, 0, 0.6361]], "relaxed_in": "r²SCAN", "before_relaxation": {"source": "a calculated one from the Open Quantum Materials Database", "space_group": "I4mm", "cell": {"a": 3.817, "c": 12.19}, "sites": [["Sr", "2a", 0, 0, 0], ["Mn", "4b", 0, 0.5, 0.2387], ["As", "2a", 0, 0, 0.3574], ["P", "2a", 0, 0, 0.6378]]}}, "notes_on_the_results": {"notes": ["Through its 4 As and 4 P, Sr shares faces with 4 Sr, edges with 4 Sr and 8 Mn, and corners with 16 Mn. Through its 2 As and 2 P, Mn shares edges with 4 Sr and 4 Mn, and corners with 8 Sr and 4 Mn (Mn–P/As–Mn 106 to 112°).", "The formation energy is relative to fcc Sr (ferromagnetic in r²SCAN, unlike the real metal; the moments lower that metal by about 8 meV per Sr atom), antiferromagnetic δ-Mn (lower in r²SCAN than its usual form), black As (not its usual form) and black P (measured enthalpies usually start from red P or else from white P, which lies higher).", "The band gap is indirect, from a point near k = (0.05, 0.05, 0) to the zone-boundary point k = (0.5, 0.5, 0). The least direct gap lies at a point near k = (0, 0, 0.76). Here k is in the reciprocal axes of the conventional cell.", "Without a U, the gap in r²SCAN of a compound with moments on an open d shell can be several times too narrow."]}, "run_times": {"relaxation_and_ground_state": ["The learned potential PET-OMat, first guess at the structure, which DFT may not use (5 atoms): 8 s on 4 vCPUs (AMD EPYC).", "r²SCAN single point, 24 runs: from 8 s (5 atoms, 512 k-points, light settings) to 24 s (10 atoms, 200 k-points, spin-polarised, light settings) on 4 vCPUs (AMD EPYC), summing to 7.2 min.", "r²SCAN single point, 5 runs (20 atoms, 128 k-points, spin-polarised, light settings): 15 to 23 s each on 16 vCPUs (AMD EPYC), summing to 1.7 min.", "r²SCAN relaxation, 3 runs (5 atoms, spin-polarised): from 28 s (400 k-points, 6 steps) to 35 s (243 k-points, 7 steps) on 4 vCPUs (AMD EPYC), summing to 92 s.", "r²SCAN relaxation, 4 runs (spin-polarised): from 9 s (10 atoms, 96 k-points, 2 steps) to 36 s (20 atoms, 72 k-points, 6 steps) on 16 vCPUs (AMD EPYC), summing to 77 s.", "r²SCAN single point with band energies (5 atoms, 400 k-points, bands at 221 k-points, spin-polarised): 19 s on 16 vCPUs (AMD EPYC).", "r²SCAN single point with band energies, 2 runs (5 atoms, 400 k-points, spin-polarised): 27 s (bands at 8 k-points) and 34 s (bands at 37 k-points) on 4 vCPUs (AMD EPYC).", "Together these used 93 vCPU-minutes."]}}